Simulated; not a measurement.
{"formula": "SiC", "crystal": "4H-SiC", "space_group": "P6_3mc", "property": "how much a point defect lowers the lattice thermal conductivity", "of": {"defect": "Pb on Si's site", "site": "2b (0.3333, 0.6667, 0.25)", "charge": 0, "unpaired_electrons": 0, "guest's_distance_from_that_site_in_r²SCAN_Å": 0.01, "masses_amu": {"Pb": 207.2, "Si": 28.1}, "1e20_per_cm3_as_percent_of_the_atoms": 0.1}, "series": ["Defects on Si's site in 4H-SiC, at a charge of 0, as scatterers of heat", "Pb on Si's site in 4H-SiC, at each charge, as a scatterer of heat", "Pb on Si's site in different crystals, at a charge of 0, as a scatterer of heat"], "method": {"programs": "VASP 6.6.1 for the forces, phono3py 4.13 for three-phonon scattering and the Boltzmann equation, FourPhonon 1.3 for four-phonon scattering, and our own scripts for the sum over the three lowest branches, isotope scattering (by Tamura's formula), relaxations, force constants and T-matrix", "steps": ["The defect's spin and starting structure were taken from a separate search of ours in VASP, among several structures. By that search's energies in r²SCAN, set against HSE06's band edges, this is its stable charge for Fermi levels from 0 to 3.14 eV above the valence-band top, in a gap of 3.14 eV.", "It was relaxed in r²SCAN in supercells of 72 and 256 sites, and from r²SCAN's structure in HSE06 and in PBEsol in 72, each at that method's own lattice constants. Since one k-point can distort a defect in the small supercell, r²SCAN relaxed it there with 3 symmetric ones, and the force that one alone then leaves was taken out of the other two methods' relaxations. Its distances and stretching constants are given for the large supercell in r²SCAN, and for the small one in the other two.", "In each of those, force constants were calculated for the guest and its first neighbours, and for any far-moved or spin-bearing atoms and their neighbours, by moves of ±0.02 Å, with symmetry used for equivalent atoms. In r²SCAN's small supercell that was done for the nearest 17 atoms, out to about the second neighbours, and every method takes the outer ones' part from there. HSE06 and PBEsol take the change from the small supercell to the large one from r²SCAN. Further out, to about 8 Å, the change in the force constants comes from the defect's strain and the pure crystal's third-order constants.", "Each phonon's rate of scattering is the T-matrix's, which holds to all orders for one defect in an endless crystal (after Mingo and others, 2010). It's averaged over the defect's orientations, multiplied by the concentration, and added to the phonon's other rates. A rate that is given for a frequency is a weighted mean over the phonons within about 12% of it, each scaled to it as the fourth power (or within about 20% and as the square, for the pure crystal's). So near a sharp resonance it can be far from the rate at that very frequency. Mass and bonds interfere, so their separate parts don't add up to the whole. A resonance here is a frequency at which one scattering channel's phase shift rises through an odd multiple of π/2, where that channel scatters as strongly as it can. It may be sharp or very broad, and is counted only if the shift goes on by at least 0.1π before it falls back. The shifts are found with the crystal's spectrum smoothed over about 0.2% of its highest frequency, so a resonance that needs a sharper feature of that spectrum, such as a flat band's edge, isn't counted. In 200 tests on coarser grids of frequencies and wavevectors, 96% gave the same result within 3%. In the others the lowest resonance moved by up to 60%, or was found on only one grid.", "The pure crystal was relaxed in each method, at 0 K and with no thermal expansion. HSE06's was relaxed in r²SCAN with the hybrid's change in the forces and stress added, as found in a supercell of 72 atoms.", "Its harmonic force constants come from moving each atom by ±0.02 Å, in r²SCAN in a supercell of 256 atoms. HSE06's and PBEsol's are those, plus the method's own difference from r²SCAN in 72 atoms. Each supercell has one k-point, away from Γ, and a cutoff of 420 eV. The dipoles' long-range part has VASP's Born charges in PBEsol, and the electronic permittivity in r²SCAN from our DFT code. It's multiplied by 1.02 in HSE06 and 0.92 in PBEsol, as fitted to their distant force constants.", "Its third- and fourth-order constants were fitted to the forces in small, randomly shaken supercells, in r²SCAN and in PBEsol. HSE06 has no fit of its own. It takes r²SCAN's, with the third order multiplied by 1.03, the ratio of the two methods' cubic forces in one shaken supercell.", "The conductivity is the lattice's alone, with three-phonon, four-phonon and natural isotope scattering, and is a mean over directions unless one is named. Relaxation times were summed over a mesh of 3,703 wavevectors, except in the three lowest branches, which our own script summed over 6,000 distinct ones that crowd towards Γ. There the three- and four-phonon rates are interpolated, with the three-phonon ones near Γ calculated on meshes two and four times as fine. For longer waves than were calculated, both are taken to fall as the square of the frequency. What the full solution of the Boltzmann equation adds to the relaxation times' result was taken from a mesh of 1,125 wavevectors, and the tunnelling between branches was added."], "known_error": "This method missed our pass mark against measurements at 300 K. For 11 impurities that give few free carriers, r²SCAN's added thermal resistivity is typically off by a factor of 1.6, either way, where the mark was 1.5. The worst three are off by 2.5 to 3, and the conductivity itself typically by 22%. Of 21 pairs of their samples that differ clearly, 15 are in the right order. A twelfth impurity gave no result. The change in the force constants is cut off beyond the nearest atoms, in every method alike. Against r²SCAN's own forces for a frozen sound wave, on ten dopants, that put the bonds' part of the scattering off by about 10% in the middle of the acoustic band, and by a typical factor of 1.5 (2.7 at worst) at the lowest frequencies tested, either way. Against published calculations of 12 defects, r²SCAN's added resistivity is within 40% for nine. For three shallow dopants it's about two to four times smaller than theirs, which we haven't explained."}, "results": {"r²SCAN": {"mean_conductivity_at_300_K_W_per_m_K": {"pure": 412, "1e17 per cm³": 406, "1e18 per cm³": 373, "1e19 per cm³": 280, "1e20 per cm³": 128, "1e21 per cm³": 33.1}, "defects_per_cm3_that_lower_it_by": {"a tenth": 1.1e+18, "half": 3.2e+19}, "with_1e20_defects_per_cm3": {"fall_at_300_K_percent": 69, "added_thermal_resistivity_at_300_K_m_K_per_kW": 5.4, "conductivity_at_300_K_with_part_of_the_scattering_W_per_m_K": {"the change of mass alone": 124, "the change of the bonds alone": 302}, "other_conductivities_W_per_m_K": {"across c, at 300 K": {"pure": 438, "with_defects": 134}, "along c, at 300 K": {"pure": 360, "with_defects": 116}, "at 200 K": {"pure": 898, "with_defects": 167}, "at 400 K": {"pure": 260, "with_defects": 105}, "at 600 K": {"pure": 150, "with_defects": 77.9}, "with boundaries that limit free paths to 20 nm, at 300 K": {"pure": 32.1, "with_defects": 26.2}, "with boundaries that limit free paths to 100 nm, at 300 K": {"pure": 93.8, "with_defects": 56.5}, "with boundaries that limit free paths to 1000 nm, at 300 K": {"pure": 233, "with_defects": 86.4}}, "below_which_half_of_the_heat_is_carried_by_relaxation_times_at_300_K": {"frequency_THz": {"pure": 5.1}, "free_path_nm": {"pure": 700}}, "mean_scattering_rates_of_phonons_at_300_K_per_ns": {"2 THz": {"by_the_defects": 7.0, "by_their_mass_alone": 5.0, "by_their_bonds_alone": 0.032, "in_the_pure_crystal": 1.9}, "3 THz": {"by_the_defects": 300, "by_their_mass_alone": 72, "by_their_bonds_alone": 0.2, "in_the_pure_crystal": 6.6}, "4 THz": {"by_the_defects": 380, "by_their_mass_alone": 890, "by_their_bonds_alone": 0.88, "in_the_pure_crystal": 6.6}, "6 THz": {"by_the_defects": 70, "by_their_mass_alone": 130, "by_their_bonds_alone": 12, "in_the_pure_crystal": 22}, "8 THz": {"by_the_defects": 60, "by_their_mass_alone": 61, "by_their_bonds_alone": 93, "in_the_pure_crystal": 30}, "12 THz": {"by_the_defects": 73, "by_their_mass_alone": 69, "by_their_bonds_alone": 35, "in_the_pure_crystal": 100}}}, "lowest_resonance": {"frequency_THz": 3.4}, "the_guest's_neighbours": [{"to": "4 C", "distance_Å": 2.15, "stretching_constant_eV_per_Å2": 11.7}], "Si's_neighbours_in_the_pure_crystal": [{"to": "4 C", "distance_Å": 1.89, "stretching_constant_eV_per_Å2": 10.0}], "principal_stiffnesses_against_moving_that_atom_alone_eV_per_Å2": {"Pb": [23.5, 24.1, 24.1], "Si in the pure crystal": [25.7, 26.5, 26.5]}}, "HSE06": {"mean_conductivity_at_300_K_W_per_m_K": {"pure": 454, "1e17 per cm³": 446, "1e18 per cm³": 407, "1e19 per cm³": 299, "1e20 per cm³": 133, "1e21 per cm³": 34.1}, "defects_per_cm3_that_lower_it_by": {"a tenth": 9.4e+17, "half": 2.8e+19}, "with_1e20_defects_per_cm3": {"fall_at_300_K_percent": 71, "added_thermal_resistivity_at_300_K_m_K_per_kW": 5.3, "conductivity_at_300_K_with_part_of_the_scattering_W_per_m_K": {"the change of mass alone": 130, "the change of the bonds alone": 330}, "other_conductivities_W_per_m_K": {"across c, at 300 K": {"pure": 482, "with_defects": 140}, "along c, at 300 K": {"pure": 396, "with_defects": 121}, "at 200 K": {"pure": 973, "with_defects": 172}, "at 400 K": {"pure": 287, "with_defects": 110}, "at 600 K": {"pure": 165, "with_defects": 82.4}, "with boundaries that limit free paths to 20 nm, at 300 K": {"pure": 33.0, "with_defects": 26.8}, "with boundaries that limit free paths to 100 nm, at 300 K": {"pure": 98.2, "with_defects": 58.3}, "with boundaries that limit free paths to 1000 nm, at 300 K": {"pure": 251, "with_defects": 89.5}}, "below_which_half_of_the_heat_is_carried_by_relaxation_times_at_300_K": {"frequency_THz": {"pure": 5.1}, "free_path_nm": {"pure": 820}}, "mean_scattering_rates_of_phonons_at_300_K_per_ns": {"2 THz": {"by_the_defects": 6.9, "by_their_mass_alone": 5.0, "by_their_bonds_alone": 0.031, "in_the_pure_crystal": 1.8}, "3 THz": {"by_the_defects": 290, "by_their_mass_alone": 72, "by_their_bonds_alone": 0.2, "in_the_pure_crystal": 6.0}, "4 THz": {"by_the_defects": 410, "by_their_mass_alone": 870, "by_their_bonds_alone": 0.84, "in_the_pure_crystal": 5.9}, "6 THz": {"by_the_defects": 71, "by_their_mass_alone": 130, "by_their_bonds_alone": 11, "in_the_pure_crystal": 20}, "8 THz": {"by_the_defects": 61, "by_their_mass_alone": 62, "by_their_bonds_alone": 89, "in_the_pure_crystal": 30}, "12 THz": {"by_the_defects": 74, "by_their_mass_alone": 70, "by_their_bonds_alone": 34, "in_the_pure_crystal": 91}}}, "lowest_resonance": {"frequency_THz": 3.4}, "the_guest's_neighbours": [{"to": "3 C", "distance_Å": 2.12, "stretching_constant_eV_per_Å2": 13.0}, {"to": "1 C", "distance_Å": 2.14, "stretching_constant_eV_per_Å2": 12.0}], "Si's_neighbours_in_the_pure_crystal": [{"to": "4 C", "distance_Å": 1.88, "stretching_constant_eV_per_Å2": 10.5}], "principal_stiffnesses_against_moving_that_atom_alone_eV_per_Å2": {"Pb": [24.1, 24.8, 24.8], "Si in the pure crystal": [26.4, 27.1, 27.1]}}, "PBEsol": {"mean_conductivity_at_300_K_W_per_m_K": {"pure": 415, "1e17 per cm³": 407, "1e18 per cm³": 371, "1e19 per cm³": 273, "1e20 per cm³": 124, "1e21 per cm³": 32.3}, "defects_per_cm3_that_lower_it_by": {"a tenth": 9.3e+17, "half": 2.8e+19}, "with_1e20_defects_per_cm3": {"fall_at_300_K_percent": 70, "added_thermal_resistivity_at_300_K_m_K_per_kW": 5.7, "conductivity_at_300_K_with_part_of_the_scattering_W_per_m_K": {"the change of mass alone": 120, "the change of the bonds alone": 304}, "other_conductivities_W_per_m_K": {"across c, at 300 K": {"pure": 440, "with_defects": 130}, "along c, at 300 K": {"pure": 363, "with_defects": 112}, "at 200 K": {"pure": 888, "with_defects": 161}, "at 400 K": {"pure": 262, "with_defects": 102}, "at 600 K": {"pure": 151, "with_defects": 75.4}, "with boundaries that limit free paths to 20 nm, at 300 K": {"pure": 31.6, "with_defects": 25.7}, "with boundaries that limit free paths to 100 nm, at 300 K": {"pure": 92.0, "with_defects": 55.2}, "with boundaries that limit free paths to 1000 nm, at 300 K": {"pure": 230, "with_defects": 84.0}}, "below_which_half_of_the_heat_is_carried_by_relaxation_times_at_300_K": {"frequency_THz": {"pure": 4.9}, "free_path_nm": {"pure": 850}}, "mean_scattering_rates_of_phonons_at_300_K_per_ns": {"2 THz": {"by_the_defects": 9.0, "by_their_mass_alone": 6.1, "by_their_bonds_alone": 0.038, "in_the_pure_crystal": 2.2}, "3 THz": {"by_the_defects": 560, "by_their_mass_alone": 100, "by_their_bonds_alone": 0.25, "in_the_pure_crystal": 6.0}, "4 THz": {"by_the_defects": 240, "by_their_mass_alone": 810, "by_their_bonds_alone": 1.1, "in_the_pure_crystal": 5.8}, "6 THz": {"by_the_defects": 62, "by_their_mass_alone": 100, "by_their_bonds_alone": 17, "in_the_pure_crystal": 23}, "8 THz": {"by_the_defects": 65, "by_their_mass_alone": 59, "by_their_bonds_alone": 88, "in_the_pure_crystal": 35}, "12 THz": {"by_the_defects": 70, "by_their_mass_alone": 68, "by_their_bonds_alone": 27, "in_the_pure_crystal": 100}}}, "lowest_resonance": {"frequency_THz": 3.3}, "the_guest's_neighbours": [{"to": "3 C", "distance_Å": 2.13, "stretching_constant_eV_per_Å2": 12.1}, {"to": "1 C", "distance_Å": 2.15, "stretching_constant_eV_per_Å2": 11.1}], "Si's_neighbours_in_the_pure_crystal": [{"to": "4 C", "distance_Å": 1.89, "stretching_constant_eV_per_Å2": 10.1}], "principal_stiffnesses_against_moving_that_atom_alone_eV_per_Å2": {"Pb": [22.2, 22.8, 22.8], "Si in the pure crystal": [24.6, 25.3, 25.3]}}}, "agreement": "At 300 K, 1e20 of these defects per cm³ lower the mean conductivity by 69% in r²SCAN, 71% in HSE06 and 70% in PBEsol. So the methods agree closely on the added resistivity, whose largest value is 1.07 times the smallest. Beside that of the Si that it replaces, the guest's mean stiffness is 9% lower in r²SCAN, 8% lower in HSE06 and 10% lower in PBEsol. In every method the change of mass alone scatters more than that of the bonds. The lowest resonance is at 3.4 THz in r²SCAN, 3.4 THz in HSE06 and 3.3 THz in PBEsol.", "structure": {"host": {"cell_in_Å": {"r²SCAN": {"a": 3.076, "c": 10.071}, "HSE06": {"a": 3.069, "c": 10.048}, "PBEsol": {"a": 3.079, "c": 10.08}}, "sites_in_r²SCAN": [["Si", "2a", 0.0, 0.0, 0.0], ["Si", "2b", 0.3333, 0.6667, 0.25], ["C", "2a", 0.0, 0.0, 0.1874], ["C", "2b", 0.3333, 0.6667, 0.4381]], "starting_structure": "a calculated one from the Alexandria database"}, "the_guest's_place_in_r²SCAN_as_fractions_of_the_cell": [0.332, 0.666, 0.251], "nearby_atoms_in_r²SCAN_in_Å_from_the_guest_with_x_along_a_and_y_in_the_plane_of_a_and_b": [["Pb", 0.0, 0.0, 0.0], ["C", 1.75, 1.01, -0.73], ["C", 0.01, -2.02, -0.73], ["C", 0.0, 0.0, 2.15], ["C", -1.74, 1.02, -0.73], ["Si", -1.55, -2.71, -0.02], ["Si", -1.57, 2.71, -0.02], ["Si", 1.56, -2.71, -0.02], ["Si", 3.13, 0.02, -0.02], ["Si", 1.58, 2.7, -0.02], ["Si", -3.13, 0.02, -0.02], ["Si", 0.0, -1.8, 2.57], ["Si", -1.56, 0.9, 2.57], ["Si", 1.56, 0.9, 2.57], ["Si", 0.0, -1.82, -2.57], ["Si", -1.57, 0.91, -2.57], ["Si", 1.57, 0.91, -2.57]]}, "notes": {"on all the methods": ["These values are for this defect alone, spread at random, with no clusters or precipitates. The higher concentrations may be far more than the crystal can dissolve.", "Spin–orbit coupling is left out.", "In r²SCAN, the added resistivity at 1e20 per cm³ changes by 4.3% without the finest mesh of wavevectors, by relaxation times, and by 0.7% if the second neighbours' own force constants come from the strain alone.", "In the small supercell, one k-point leaves a force of up to 0.29 eV/Å in r²SCAN on the structure that was relaxed with several. So the defect feels its periodic images strongly there, and the other methods' differences from r²SCAN are less sure.", "The pure crystal's own force constants and scattering rates were calculated once beforehand, in 392 core-hours, which the runs below leave out."]}, "run_times": ["r²SCAN relaxation in VASP, 2 runs (72 to 256 atoms): 381 to 939 s each on 32 vCPUs (Intel Xeon).", "r²SCAN relaxation in VASP (72 atoms): 90 s on 16 vCPUs (AMD EPYC).", "r²SCAN force constants in VASP (72 atoms): 1,743 s on 16 vCPUs (AMD EPYC).", "the change in the force constants, and the supercell's stability, 4 runs: 2 to 3 s each on 4 vCPUs (AMD EPYC, Intel Xeon).", "r²SCAN force constants in VASP, 3 runs (256 atoms): 1,485 to 1,662 s each on 32 vCPUs (Intel Xeon).", "the T-matrix, and the Boltzmann equation in phono3py, 3 runs: 281 to 384 s each on 16 vCPUs (Intel Xeon).", "the scattering's phase shifts, for any resonances, 3 runs: 68 to 75 s each on 16 vCPUs (Intel Xeon).", "HSE06 relaxation in VASP (72 atoms): 282 s on 16 vCPUs (AMD EPYC).", "HSE06 force constants in VASP (72 atoms): 1,407 s on 16 vCPUs (Intel Xeon).", "PBEsol relaxation in VASP (72 atoms): 62 s on 16 vCPUs (AMD EPYC).", "PBEsol force constants in VASP (72 atoms): 323 s on 16 vCPUs (AMD EPYC)."]}